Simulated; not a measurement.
{"formula": "Na3Al(HPO4)(PO4)(OH)", "space_group": "C2/m", "property": "orbital make-up of the electronic states", "method": {"name": "r²SCAN, with Löwdin's projections of the states", "program": "our DFT code", "known_error": "In our tests on 61 crystals, our DFT code and VASP agreed within 0.05 eV on a centre and 1 point on a share nine times in ten, but another choice of orbitals often changes a share by 10 to 60% of itself, and typically moves a centre by 0.1 eV, or by 0.3 for an early metal's d and 0.7 for a metal's p."}, "notes": ["Our DFT code projects the states on free atoms' orbitals, made orthogonal by Löwdin's method, and our own script averages over energy, so counts and shares are approximate.", "A shell's centre is the mean energy of the middle 80% of its filled states, over all its element's atoms, and its marks are the means around their 10% and 90% points. Its count includes its share of the bonds, so a formally empty shell has one too.", "What a shell has below the lowest energy that is counted, as in the 2s bands of N, O and F, is left out, so its count can be short.", "Energies are from the valence-band top, and states are counted down to −12 eV. A shell may have gaps between its marks, so its centre is a mean and needn't be a level. Weight in a distant band can pull a mark far out, and the centre too.", "The shares of the highest filled and the lowest empty state are means over any states that are degenerate with them. Those within 0.3 eV can differ, since a flatter band nearby can outweigh that state.", "The remaining notes are on the crystal's structure and ground state.", "The gap in r²SCAN is typically 20 to 30% too narrow, by our tests."], "caution": "Some of these results are doubtful; see the notes after them.", "structure": {"cell": {"a": 15.23, "b": 7.046, "c": 7.018, "beta": 96.65}, "sites": [["Na", "4e", 0.25, 0.25, 0], ["Na", "4h", 0, 0.2349, 0.5], ["Na", "4i", 0.3874, 0, 0.7866], ["Al", "4f", 0.25, 0.25, 0.5], ["H", "4i", 0.0612, 0, 0.8971], ["H", "4i", 0.1916, 0, 0.6789], ["P", "4i", 0.1201, 0, 0.207], ["P", "4i", 0.3782, 0, 0.2752], ["O", "4i", 0.0264, 0, 0.2604], ["O", "4i", 0.1197, 0, 0.9791], ["O", "4i", 0.2414, 0, 0.6059], ["O", "4i", 0.3338, 0, 0.0697], ["O", "4i", 0.4781, 0, 0.2876], ["O", "8j", 0.1511, 0.321, 0.6163], ["O", "8j", 0.1715, 0.1799, 0.2733]], "relaxed_in": "r²SCAN", "starting_structure": "a calculated one from the Materials Project"}, "values": {"filled_shells": {"Al 3p": {"electrons_per_atom": 0.7, "centre_eV": -5.3, "lower_mark_eV": -7.7, "upper_mark_eV": -2.7}, "H 1s": {"electrons_per_atom": 0.3, "centre_eV": -7.19, "lower_mark_eV": -9.7, "upper_mark_eV": -4.4}, "P 3p": {"electrons_per_atom": 1.1, "centre_eV": -5.15, "lower_mark_eV": -7.4, "upper_mark_eV": -2.8}, "O 2p": {"electrons_per_atom": 5.1, "centre_eV": -3.02, "lower_mark_eV": -6.7, "upper_mark_eV": -0.6}}, "shares_within_0.3_eV_of_the_valence_band_top_percent": {"O 2p": 98, "the rest": 1}, "shares_within_0.3_eV_of_the_conduction_band_bottom_percent": {"H 1s": 8, "O 2p": 3, "P 3p": 1, "the rest": 88}, "shares_of_the_highest_filled_state_percent": {"O 2p": 98, "the rest": 1}, "shares_of_the_lowest_empty_state_percent": {"H 1s": 8, "O 2p": 1, "P 3p": 1, "the rest": 90}}, "ground_state": {"method": "r²SCAN", "program": "our DFT code", "energy_above_hull_meV_per_atom": 0, "magnetic_order": "none"}, "notes_on_the_results": {"notes": ["The rest of the states lies in shells that aren't named, such as most elements' outer s, or in no orbital, as between the atoms. At the conduction-band bottom it is so large that the named shells are a poor description. Most metals' empty p shells aren't projected on, so their neighbours' counts and shares take in part of that weight."]}, "run_times": {"this_property": ["Our DFT code, r²SCAN single point with density of states (34 atoms, 4×4×4 k-mesh, 648-point k-mesh for the density of states): 71 s on 16 vCPUs (AMD EPYC)."]}}